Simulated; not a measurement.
{"formula": "Mg2TaMoO6", "space_group": "R3", "property": "magnetic ground state among collinear orders", "method": {"name": "r²SCAN+U (U = 2.7 eV on Mo)", "program": "our DFT code", "known_error": "On oxides and halides with a U in our tests, it told rightly whether a magnet has a net moment or is an antiferromagnet in 158 of 184, missed measured ordered moments by 0.3 μB on average, and gave an order to 10 of 11 that really have none. Its competing phases and elements may have used one too. Put on one zero, their energies agreed within 0.13 meV per atom in nine of ten, but about one magnetic run in fifty ended in another state."}, "notes": ["The moments are spins alone, and a site's is that within a sphere whose radius is about 0.4 of its atom's shortest bond. That holds only a third to three quarters of a 4d or 5d ion's spin.", "The values with spin–orbit coupling rest on a further run, with no atom moved and the spins started along c. All the others leave it out.", "In r²SCAN+U, our DFT code puts Mo₂O₃, of which our lists have no measured sample, 0.2 eV per Mo below a mixture of Mo and MoO₂, with the metal at its fitted energy. VASP, whose U acts on other orbitals, puts it 0.1 eV above. So the energy of a reaction in which trivalent Mo changes its valence is unsure by a few tenths of an eV per Mo, which can bear on the energy above the hull.", "The gap in r²SCAN+U may be too narrow, but a U on Mo or W can also open a gap in a crystal that is really a metal."], "caution": "Some of these results are doubtful; see the notes after them.", "values": {"magnetic_order": "antiferromagnetic", "kind_of_order_is_decided_in_this_method": true, "net_moment_μB_per_formula_unit": 0.0, "site_moments_μB": {"Mo": [1.73, -1.73]}, "with_spin_orbit": {"sizes_of_spin_moments_μB": {"Mo": 1.73}}, "without_it_on_the_same_k_points": {"sizes_of_spin_moments_μB": {"Mo": 1.73}}, "list_of_orders": [{"order": "the ground state's order (spins opposed in none of the Mo–Mo pairs at 5.22 Å and all at 5.58 Å)", "energy_meV_per_magnetic_atom": -4.0}, {"order": "spins opposed in 2/3 of the Mo–Mo pairs at 5.22 Å and 1/3 at 5.58 Å", "energy_meV_per_magnetic_atom": -2.3}, {"order": "spins opposed in 2/3 of the Mo–Mo pairs at 5.22 Å and 2/3 at 5.58 Å", "energy_meV_per_magnetic_atom": -2.1}, {"order": "parallel spins", "energy_meV_per_magnetic_atom": 0}]}, "structure": {"cell": {"a": 5.223, "c": 14.1}, "sites": [["Mg", "3a", 0, 0, 0], ["Mg", "3a", 0, 0, 0.4965], ["Ta", "3a", 0, 0, 0.2049], ["Mo", "3a", 0, 0, 0.7043], ["O", "9b", 0.0284, 0.3404, 0.2725], ["O", "9b", 0.0405, 0.6694, 0.7772]], "relaxed_in": "r²SCAN+U (U = 2.7 eV on Mo)", "starting_structure": "a calculated one from the Alexandria database"}, "ground_state": {"method": "r²SCAN+U", "program": "our DFT code", "energy_above_hull_meV_per_atom": 25}, "notes_on_the_results": {"notes": ["By their coarse meshes of k-points, the list's energies can be several meV off.", "Spins are parallel out to 5.22 Å, and opposed in all of the Mo–Mo pairs at 5.58 Å and in all at 7.65 Å. The spins form alternating (001) layers, 4.7 Å apart.", "This is the lowest state found from five collinear starts. The list's distances and energies, per Mo, are from rougher runs with fewer k-points, on the structure relaxed from parallel spins. With the full k-points, and relaxed only where that promised a gain, this state lies 4.0 meV per Mo below parallel spins. Relaxing this order promised next to no gain, so its structure is the one to which the parallel start relaxed. The list leaves out the state without moments, which lies at +2849."]}}